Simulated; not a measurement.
{"formula": "Sr5Ni2Zn5", "space_group": "C2/m", "property": "orbital make-up of the electronic states", "method": {"name": "r²SCAN, with Löwdin's projections of the states", "program": "our DFT code", "known_error": "In our tests on 61 crystals, our DFT code and VASP agreed within 0.05 eV on a centre and 1 point on a share nine times in ten, but another choice of orbitals often changes a share by 10 to 60% of itself, and typically moves a centre by 0.1 eV, or by 0.3 for an early metal's d and 0.7 for a metal's p."}, "notes": ["Our DFT code projects the states on free atoms' orbitals, made orthogonal by Löwdin's method, and our own script averages over energy, so counts and shares are approximate.", "A shell's centre is the mean energy of the middle 80% of its filled states, over all its element's atoms, and its marks are the means around their 10% and 90% points. Its count includes its share of the bonds, so a formally empty shell has one too.", "In our tests against measurement (in arXiv:1505.05245 and arXiv:2007.11150), r²SCAN put the d states of Zn and Cd 1.6 to 3.2 eV too high.", "Energies are from the Fermi level, and states are counted down to −12 eV, or −17 for Zn 3d. A shell may have gaps between its marks, so its centre is a mean and needn't be a level. Weight in a distant band can pull a mark far out, and the centre too.", "Densities of states are of both spins, and are converged to about 5%, except beside narrow peaks and in dips. Those at the Fermi level are averaged over about 0.1 eV, so beside a steep edge they take in its tail.", "The empty d shell of Sr is projected on for the shares, and not for the counts.", "The d shell of Sr is wide enough to take in part of the neighbours' states, so its weight at the Fermi level can be too high."], "caution": "Some of these results are doubtful; see the notes after them.", "values": {"filled_shells": {"Ni 3d": {"electrons_per_atom": 9.2, "centre_eV": -1.5, "lower_mark_eV": -1.9, "upper_mark_eV": -1.0}, "Zn 3d": {"electrons_per_atom": 10.0, "centre_eV": -7.35, "lower_mark_eV": -7.5, "upper_mark_eV": -7.2}}, "states_at_the_fermi_level_per_eV_per_atom": 0.69, "mean_states_per_eV_per_atom_in_ranges_from_the_fermi_level": {"−1.5 to 0 eV": 0.9, "−0.3 to 0 eV": 0.58, "0 to 0.3 eV": 0.6, "0 to 1.5 eV": 0.74}, "shares_at_the_fermi_level_percent": {"Sr 4d": 48, "Ni 3d": 10, "the rest": 42}, "states_at_the_fermi_level_per_eV_per_atom_of_its_element": {"Sr 4d": 0.78, "Ni 3d": 0.42, "Zn 3d": 0.006}}, "structure": {"cell": {"a": 16.327, "b": 4.203, "c": 12.005, "beta": 128.87}, "sites": [["Sr", "2a", 0, 0, 0], ["Sr", "4i", 0.3078, 0, 0.4228], ["Sr", "4i", 0.3826, 0, 0.1836], ["Ni", "4i", 0.3884, 0, 0.7394], ["Zn", "2c", 0, 0, 0.5], ["Zn", "4i", 0.0719, 0, 0.3167], ["Zn", "4i", 0.297, 0, 0.8384]], "relaxed_in": "r²SCAN", "starting_structure": "a calculated one from the Alexandria database"}, "ground_state": {"method": "r²SCAN", "program": "our DFT code", "energy_above_hull_meV_per_atom": 67, "magnetic_order": "none"}, "notes_on_the_results": {"notes": ["Within 1.5 eV of the Fermi level the density of states, per eV and atom and averaged over about 0.1 eV, is highest (2.67) at −1.45 eV. It stays above half of that from −1.83 to −1.23 eV, which reaches beyond those 1.5 eV. Within 1.5 eV of the Fermi level it is lowest (0.48) at −0.95 eV.", "The rest of the states lies in shells that aren't named, such as most elements' outer s, or in no orbital, as between the atoms. At the Fermi level it is so large that the named shells are a poor description. Most metals' empty p shells aren't projected on, so their neighbours' counts and shares take in part of that weight."]}, "run_times": {"this_property": ["Our DFT code, r²SCAN single point with density of states, 2 runs (12 atoms, 9×9×9 k-mesh, 17×17×17 k-mesh for the density of states): 5.4 to 7.5 min each on 16 vCPUs (Intel Xeon).", "Of these, the runs added for the analysis of the shells (methods run: r²SCAN) used 87 vCPU-minutes.", "Of these, the runs added for the analysis of the Fermi level (methods run: r²SCAN) used 2.0 vCPU-hours.", "A calculation may also rest on runs that weren't added for it."]}}